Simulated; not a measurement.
{"formula": "Ba3NiTa2O9", "space_group": "P-3m1", "property": "the electronic and static permittivities, Born charges and optical vibrations at Γ", "method": {"name": "the dielectric response, starting from the crystal as relaxed in LDA", "program": "our DFT code", "run_in": "LDA", "as_run": ["Our DFT code calculated the response to a field and the vibrations at Γ by perturbation theory in LDA, for the relaxed crystal, in its magnetic order and averaged over that order's domains."], "by_quantity": ["birefringence: LDA, of the electrons alone, at long wavelengths; in size", "refractive index: LDA, of the electrons alone, at long wavelengths"], "in_general": "Perturbation theory gives the electronic permittivity and, except in most magnets, the Born charges. Where it can't take the ground state's functional, another stands in. Harmonic vibrations give the ions' part. Against measurements, r²SCAN's electronic permittivity was typically 5% off (HSE06's 2%), at worst 31% high or 66% low, and the top frequency 3%. Across 120 crystals, r²SCAN's static permittivity was typically 4% off below 20, and 21% above. Our DFT code gives the electrons' response and force constants. A repeat uses VASP. Our own scripts take slopes where runs give only forces or Berry phases, impose symmetry and sum rules, find the modes, and apply Gonze and Lee's formulas.", "caveats": ["In our tests r²SCAN's ε∞ was 7% above measurement in GaAs, but 29% in Cu₂O, whose band edge has d states."]}, "notes": ["Our DFT code calculated the response to a field and the vibrations at Γ by perturbation theory in LDA, for the relaxed crystal, in its magnetic order and averaged over that order's domains."], "caution": "Some of these results are doubtful; see the notes after them.", "structure": {"cell": {"a": 5.657, "c": 6.965}, "sites": [["Ba", "1a", 0, 0, 0], ["Ba", "2d", "1/3", "2/3", 0.34], ["Ni", "1b", 0, 0, 0.5], ["Ta", "2d", "1/3", "2/3", 0.8221], ["O", "3e", 0.5, 0, 0], ["O", "6i", 0.169, 0.831, 0.6722]], "relaxed_in": "LDA", "starting_structure": "a measured one from the Crystallography Open Database"}, "values": {"electronic_permittivity": 5.79, "static_permittivity": 24.9, "refractive_index": 2.406, "birefringence": 0.001, "lowest_optical_vibration_at_Γ_in_cm⁻¹": 101, "highest_vibration_at_Γ_without_the_longitudinal_shift_in_cm⁻¹": 820, "highest_vibration_at_Γ_with_the_longitudinal_shift_in_cm⁻¹": 821}, "notes_on_the_results": {"notes": ["Electronic permittivity ε∞, with the ions held: 5.79 in the plane of a and b and 5.79 along c, with a mean of 5.79. Well below the gap and above the vibrations, the mean gives a refractive index of 2.406, and the birefringence is 0.001, with the higher index for a field along c. In LDA, whose gaps are usually too narrow, the least direct gap is only 1.33 eV, so the index and the figures that follow from it may be too large. In our tests r²SCAN's ε∞ was 7% above measurement in GaAs, but 29% in Cu₂O, whose band edge has d states.", "Born charges in e, as means over directions: Ba1 +2.85, Ba2 +2.85, Ni +1.91, Ta +7.05, O1 −3.12 (principal values −5.47, −1.97 and −1.92), O2 −2.53 (principal values −3.92, −1.85 and −1.83).", "Static permittivity, with the ions free and the cell held: 25.8 in the plane of a and b and 23.0 along c, with a mean of 24.9. Of the 19.1 that the ions add to the mean, 4.81 comes from the vibration at 256 cm⁻¹ (kinetic energy 66% O and 32% Ni), 3.17 from that at 283 cm⁻¹ (74% O and 22% Ta) and 2.92 from that at 229 cm⁻¹ (37% Ni, 36% O and 26% Ta). The lowest vibration that adds 0.1 or more is at 101 cm⁻¹ (90% Ba), and adds 0.10. The polar vibrations' mean frequency, weighted by what each adds and taken over inverse squares, is 206 cm⁻¹.", "Optical vibrations at Γ, without the longitudinal shift, run from 101 to 820 cm⁻¹, and number 42. The lowest one's kinetic energy is 90% Ba, and the highest one's 100% O. With the field that a long polar wave brings, the highest frequency in any direction is 821 cm⁻¹."], "on_the_method": {"caveats": ["In LDA, whose gaps are usually too narrow, the least direct gap is only 1.33 eV, so the index and the figures that follow from it may be too large."]}}, "run_times": {"this_calculation": ["Our DFT code, LDA DFPT Γ-point phonons, permittivity and Born charges with their ground state (30 atoms, 72 k-points, 288-point k-mesh for the field's response in a reduced basis, spin-polarised): 84 min on 16 vCPUs (AMD EPYC)."]}}